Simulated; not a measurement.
{"formula": "C20H14SSe", "space_group": "P-1", "property": "relaxed structure and formation energy", "method": {"name": "r²SCAN+rVV10", "program": "dft", "known_error": "On molecular and organic crystals with hydrogen in our tests, none with a Hubbard U, it put 14 formation energies 0.1 eV per atom below their measured enthalpies, and made volumes 5% too small, on average. Its competing phases and elements may have used any of our builds. Put on one zero, their energies agreed within 0.13 meV per atom in nine of ten, but about one magnetic run in fifty ended in another state."}, "notes": ["The hull is built from a list of measured and predicted phases of these elements, in the same method. Most of those were relaxed by a learned potential and then loosely by DFT, which in a few left the potential's cell as it was.", "The formation energy leaves out zero-point energy, which matters with so much hydrogen.", "The cohesive energy is relative to free atoms, and not to free molecules.", "An organic compound can lie far above the hull and still keep, since its bonds change only over high barriers.", "The groups are judged by their atoms' distances, and leave out bonds to metals.", "A label such as C1 counts that element's sites, in the structure's order.", "Our list of phases has no other structure of this formula, so none was compared.", "In a crystal of molecules, the gap in r²SCAN+rVV10 was typically 35 to 45% narrower than by G₀W₀ in our tests."], "values": {"formation_energy_eV_per_atom": 0.049, "energy_above_hull_meV_per_atom": 175, "cohesive_energy_eV_per_atom": 5.3, "band_gap_eV": 3.71, "gap_is_direct": false, "least_direct_gap_eV": 3.72, "density_g_per_cm3": 1.65, "volume_Å3_per_atom": 10.23, "magnetic_order": "none", "covalent_groups_of_non_metals_per_formula_unit": {"C20H14SSe": 1}, "dimensions_of_bonding": 0, "is_polar": false, "nearest_neighbours_Å": {"C–H": 1.08, "H–S": 1.35, "C–C": 1.38, "C–Se": 1.99}, "neighbours": {"C1": "3 C at 1.53 Å and 1 Se at 1.99 Å", "C2, C3, C5, C7, C8, C9, C12, C14, C15, C17, C19 and C20": "1 H at 1.08 to 1.09 Å and 2 C at 1.38 to 1.40 Å (C–C–C 119 to 121°)", "C4, C6, C10, C11, C13 and C16": "3 C at 1.38 to 1.53 Å", "C18": "1 H at 1.09 Å and 3 C (2 at 1.51 and 1 at 1.52 Å)", "H1, H2, H3, H4, H5, H6, H8, H9, H10, H11, H12, H13 and H14": "1 C at 1.08 to 1.09 Å", "H7": "1 S at 1.35 Å", "Se": "1 C at 1.99 Å and 1 S at 2.19 Å (C–Se–S 103°)", "S": "1 H at 1.35 Å and 1 Se at 2.19 Å"}, "lowest_mixture_of_other_formulas": [{"formula": "CH4", "space_group": "I-43m", "share_of_atoms": 0.486, "formation_energy_eV_per_atom": -0.258, "structure_is_from": "the Materials Project"}, {"formula": "C", "share_of_atoms": 0.458}, {"formula": "S", "share_of_atoms": 0.028}, {"formula": "Se", "share_of_atoms": 0.028}], "energy_above_that_mixture_meV_per_atom": 175}, "structure": {"cell": {"a": 8.069, "b": 8.05, "c": 12.824, "alpha": 82.1, "beta": 73.32, "gamma": 67.46}, "sites": [["C", "2i", 0.0183, 0.38, 0.2777], ["C", "2i", 0.0219, 0.2851, 0.707], ["C", "2i", 0.0216, 0.7662, 0.9863], ["C", "2i", 0.0514, 0.3166, 0.1635], ["C", "2i", 0.0595, 0.8449, 0.2683], ["C", "2i", 0.0815, 0.5409, 0.2585], ["C", "2i", 0.0773, 0.7034, 0.881], ["C", "2i", 0.1246, 0.1307, 0.424], ["C", "2i", 0.1621, 0.1896, 0.9544], ["C", "2i", 0.1598, 0.229, 0.3284], ["C", "2i", 0.236, 0.2746, 0.1026], ["C", "2i", 0.2443, 0.8008, 0.2104], ["C", "2i", 0.2662, 0.498, 0.1975], ["C", "2i", 0.2717, -0.0045, 0.4568], ["C", "2i", 0.2921, 0.209, -0.0011], ["C", "2i", 0.3431, 0.1914, 0.2662], ["C", "2i", 0.3484, 0.6261, 0.1744], ["C", "2i", 0.3595, 0.3048, 0.1621], ["C", "2i", 0.4529, 0.9596, 0.3951], ["C", "2i", 0.4897, 0.0592, 0.2996], ["H", "2i", -0.0157, 0.158, 0.4734], ["H", "2i", 0.0214, 0.0187, 0.7048], ["H", "2i", 0.1212, 0.7816, 1.022], ["H", "2i", 0.1653, 0.2502, 0.6609], ["H", "2i", 0.2038, 0.1418, 0.8727], ["H", "2i", 0.2211, 0.6709, 0.8351], ["H", "2i", 0.2488, 0.6377, 0.4288], ["H", "2i", 0.246, 0.9183, 0.532], ["H", "2i", 0.3063, 0.9028, 0.1937], ["H", "2i", 0.4362, 0.1722, 0.9532], ["H", "2i", 0.3688, 0.9654, 0.7483], ["H", "2i", 0.4926, 0.5899, 0.1284], ["H", "2i", 0.4356, 0.1445, 0.5767], ["H", "2i", 0.5024, 0.273, 0.1131], ["Se", "2i", 0.2465, 0.5688, 0.6448], ["S", "2i", 0.2668, 0.4802, 0.4857]], "relaxed_in": "r²SCAN+rVV10", "before_relaxation": {"source": "a measured one from the Crystallography Open Database", "space_group": "P-1", "cell": {"a": 8.181, "b": 8.217, "c": 13.175, "alpha": 82.53, "beta": 72.58, "gamma": 67.82}, "sites": [["C", "2i", 0.0152, 0.3795, 0.2799], ["C", "2i", 0.0224, 0.292, 0.7064], ["C", "2i", 0.0344, 0.7612, 0.9745], ["C", "2i", 0.0436, 0.3169, 0.1687], ["C", "2i", 0.0593, 0.834, 0.2673], ["C", "2i", 0.0784, 0.5376, 0.2595], ["C", "2i", 0.0867, 0.702, 0.8712], ["C", "2i", 0.1248, 0.1373, 0.42], ["C", "2i", 0.1415, 0.1987, 0.965], ["C", "2i", 0.1566, 0.2324, 0.327], ["C", "2i", 0.2239, 0.2764, 0.1059], ["C", "2i", 0.237, 0.7925, 0.207], ["C", "2i", 0.2587, 0.4956, 0.1968], ["C", "2i", 0.2712, 0.0069, 0.4494], ["C", "2i", 0.2736, 0.2164, 0.0041], ["C", "2i", 0.336, 0.1956, 0.2626], ["C", "2i", 0.3396, 0.6218, 0.1711], ["C", "2i", 0.3491, 0.306, 0.1614], ["C", "2i", 0.4467, 0.9716, 0.3864], ["C", "2i", 0.4811, 0.0665, 0.2926], ["H", "2i", 0.01, 0.166, 0.462], ["H", "2i", 0.013, 0.055, 0.71], ["H", "2i", 0.117, 0.769, 0.998], ["H", "2i", 0.137, 0.264, 0.669], ["H", "2i", 0.17, 0.166, 0.901], ["H", "2i", 0.206, 0.677, 0.828], ["H", "2i", 0.243, 0.628, 0.439], ["H", "2i", 0.248, 0.946, 0.511], ["H", "2i", 0.303, 0.879, 0.191], ["H", "2i", 0.387, 0.189, 0.97], ["H", "2i", 0.412, 0.944, 0.748], ["H", "2i", 0.445, 0.595, 0.135], ["H", "2i", 0.452, 0.12, 0.595], ["H", "2i", 0.468, 0.282, 0.12], ["Se", "2i", 0.2438, 0.571, 0.6393], ["S", "2i", 0.2616, 0.4829, 0.486]]}}, "measured": ["The calculation began from the structure of COD 7114415 (Ishii et al., Chemical Communications (Cambridge, United Kingdom), 2002, doi:10.1039/b207810d)."], "notes_on_the_results": {"notes": ["DFT reaches this structure both by itself and after a learned potential has taken the relaxation's first steps. No distortion of lower symmetry was looked for, except any that an order of spins or orbitals brings, so the crystal may be unstable against one.", "Its volume ends 6% smaller than in the measured structure from which it began. The calculation leaves out thermal and zero-point expansion.", "The strongest bonds, judged by their lengths, form separate C₂₀H₁₄SeS groups, and the shortest contact between those is H–H at 2.03 Å. Between atoms other than H it is C–C at 3.20 Å.", "The formation energy is relative to graphite, H₂ molecules, trigonal Se and orthorhombic S₈.", "No moments survive from a start with parallel spins.", "The band gap is indirect, from the zone-boundary point k = (0, 0.5, 0) to the zone-boundary point k = (0, 0, 0.5). The least direct gap lies at a point near k = (0, 0.4, 0.18). Here k is in the reciprocal axes of the conventional cell."]}, "run_times": {"relaxation_and_ground_state": ["The learned potential PET-MAD, first guess at the structure, which DFT may not use (72 atoms): 42 s on 4 vCPUs (Intel Xeon).", "r²SCAN+rVV10 single point, 2 runs (72 atoms, 18 k-points, spin-polarised): 14 s each on 16 vCPUs (AMD EPYC).", "r²SCAN+rVV10 relaxation, 4 runs (72 atoms): from 30 s (12 k-points, 7 steps) to 69 s (18 k-points, 12 steps) on 16 vCPUs (Intel Xeon), summing to 3.1 min.", "r²SCAN+rVV10 single point with band energies, 2 runs (72 atoms, 18 k-points): 66 s (bands at 92 k-points) and 76 s (bands at 95 k-points) on 16 vCPUs (Intel Xeon).", "Together these used 98 vCPU-minutes."]}}